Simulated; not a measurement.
{"formula": "Ba4Ta2O9", "space_group": "P6_3/m", "property": "infrared spectrum", "method": {"name": "r²SCAN, from the harmonic vibrations at Γ and the Born charges", "program": "dft", "known_error": "In our tests of r²SCAN on 200 measured infrared and Raman lines of 41 crystals, half of the frequencies were within 1.6% and nine in ten within 7%, soft ones worst, but no intensity was compared with a measurement."}, "notes": ["By symmetry, the optical modes are 7Ag + 6E1g + 8E2g, seen in Raman spectra alone; 7Au + 8E1u, seen in infrared spectra alone; and 7Bg + 8Bu + 7E2u, seen in neither.", "The lines are at their harmonic, transverse frequencies. Stability away from Γ wasn't calculated. Only some are described one by one, mostly the strongest. Intensities are areas, averaged over directions and for a mole of the formula as it's written. A relative one has the largest as 100, and is null where symmetry forbids the line. Brackets give the direction of the field that is absorbed. Only the main shares of the kinetic energy are given. A line with no motion named may still stretch bonds.", "The values leave out spin–orbit coupling.", "The remaining notes are on the crystal's structure and ground state.", "In a wide-gap oxide of Ti, V, Nb, Ta, Mo or W, the gap in r²SCAN is typically 0 to 15% below the measured edge of absorption, by our tests."], "structure": {"cell": {"a": 6.095, "c": 16.527}, "sites": [["Ba", "2a", 0, 0, 0.25], ["Ba", "2b", 0, 0, 0], ["Ba", "4f", "1/3", "2/3", 0.1336], ["Ta", "4f", "1/3", "2/3", 0.6596], ["O", "6h", 0.4738, 0.046, 0.25], ["O", "12i", 0.109, 0.3562, 0.6084]], "relaxed_in": "r²SCAN", "starting_structure": "a calculated one from the Materials Project"}, "values": {"infrared_active_lines": 15, "strongest_line_cm-1": 625, "its_intensity_km_per_mol": 4211, "total_intensity_km_per_mol": 12298, "highest_polar_longitudinal_frequency_cm-1": 786, "lines": [{"frequency_cm-1": 38, "symmetry": "E2g", "relative_intensity": null, "raman_active": true, "kinetic_energy": "Ba 47%, Ta 36%, O 17%"}, {"frequency_cm-1": 107, "symmetry": "E1u (⊥ c)", "relative_intensity": 18, "raman_active": false, "kinetic_energy": "Ba 55%, O 32%"}, {"frequency_cm-1": 129, "symmetry": "E1u (⊥ c)", "relative_intensity": 12, "raman_active": false, "kinetic_energy": "Ba 80%"}, {"frequency_cm-1": 300, "symmetry": "E1u (⊥ c)", "relative_intensity": 56, "raman_active": false, "kinetic_energy": "O 79%, Ta 20%", "motion": "stretches Ta–O"}, {"frequency_cm-1": 300, "symmetry": "Au (∥ c)", "relative_intensity": 27, "raman_active": false, "kinetic_energy": "O 84%, Ta 16%", "motion": "bends Ta₂O₉ groups"}, {"frequency_cm-1": 316, "symmetry": "E1u (⊥ c)", "relative_intensity": 16, "raman_active": false, "kinetic_energy": "O 92%", "motion": "bends Ta₂O₉ groups"}, {"frequency_cm-1": 499, "symmetry": "Au (∥ c)", "relative_intensity": 31, "raman_active": false, "kinetic_energy": "O 93%", "motion": "stretches Ta–O"}, {"frequency_cm-1": 625, "symmetry": "E1u (⊥ c)", "relative_intensity": 100, "raman_active": false, "kinetic_energy": "O 92%", "motion": "stretches Ta–O antisymmetrically"}, {"frequency_cm-1": 760, "symmetry": "Au (∥ c)", "relative_intensity": 11, "raman_active": false, "kinetic_energy": "O 99%", "motion": "stretches Ta–O symmetrically"}, {"frequency_cm-1": 803, "symmetry": "Ag", "relative_intensity": null, "raman_active": true, "kinetic_energy": "O 98%", "motion": "stretches Ta–O symmetrically"}], "all_absorbing_lines_cm-1": [71, 76, 94, 107, 129, 142, 167, 212, 300, 300, 316, 431, 499, 625, 760], "their_relative_intensities": [3, 0, 1, 18, 12, 6, 8, 0, 56, 27, 16, 3, 31, 100, 11]}, "ground_state": {"method": "r²SCAN", "program": "dft", "energy_above_hull_meV_per_atom": 0, "magnetic_order": "none"}, "notes_on_the_results": {"notes": ["The Born charges, as means over directions and each element's atoms, are 2.82 for Ba, 5.02 for Ta and −2.37 for O."]}, "run_times": {"this_property": ["r²SCAN DFPT Γ-point phonons, permittivity and Born charges with their ground state (30 atoms, 32 k-points): 23 min on 16 vCPUs (Intel Xeon)."]}}